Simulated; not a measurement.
{"formula": "BaPuBr6", "space_group": "R-3", "property": "electric field gradients and quadrupole couplings", "method": {"name": "r²SCAN+U (U = 1 eV on Pu)", "program": "dft", "known_error": "In our tests on 74 crystals, none a known magnet or with a U, 83 quadrupole couplings lay typically 10% from the measured ones, but small ones can be far off, and in four salts with nearly degenerate d orbitals Fe's Mössbauer splittings were mostly 1.6 to 3 times too large."}, "notes": ["The gradients are for atoms at rest. Vzz is the tensor's principal value of largest size. A coupling is the size of eQVzz/h, for the isotope's tabulated quadrupole moment Q (Stone, IAEA, INDC(NDS)-0833, 2021).", "Spin–orbit coupling is left out, which can move the gradients at and beside Pu. In our tests it moved some heavy elements' by next to nothing, and Bi's in Bi₂Se₃ by over half.", "The gradients are those of the magnetic state, whose order, uneven filling of the orbitals or slight distortion can give a site a gradient or an asymmetry that the structure's symmetry forbids. Where it makes a site's atoms differ, the largest is given. An NQR line leaves out the hyperfine field of that order, which would split it.", "The remaining notes are on the crystal's structure and ground state.", "r²SCAN+U can choose the wrong magnetic order, or give one to a crystal that really has none."], "caution": "The crystal's structure or ground state is in some doubt; see the notes after the results.", "values": {"sites": {"Ba": {"Vzz_1e21_V_per_m2": 0.26, "asymmetry": 0.0, "isotope": "137Ba", "quadrupole_coupling_size_MHz": 1.51, "highest_NQR_line_MHz": 0.755}, "Pu": {"Vzz_1e21_V_per_m2": null}, "Br": {"Vzz_1e21_V_per_m2": 13.4, "asymmetry": 0.25, "Vzz_axis": "towards a neighbouring Pu", "isotope": "79Br", "quadrupole_coupling_size_MHz": 100, "highest_NQR_line_MHz": 50.6}}}, "structure": {"cell": {"a": 7.18, "c": 20.793}, "sites": [["Ba", "3a", 0, 0, 0], ["Pu", "3b", 0, 0, 0.5], ["Br", "18f", 0.0049, 0.3768, 0.088]], "relaxed_in": "r²SCAN+U (U = 1 eV on Pu)", "starting_structure": "a calculated one from the Alexandria database"}, "ground_state": {"method": "r²SCAN+U", "program": "dft", "energy_above_hull_meV_per_atom": 35, "magnetic_order": "ferromagnetic", "kind_of_order_is_decided_in_this_method": false}, "notes_on_the_results": {"notes": ["In 10²¹ V/m², Vzz comes out as −21.2 (asymmetry 0.00) at Pu. That isn't given as a value, since the f shell may be partly filled, and this calculation can't be relied on for which of its orbitals are filled.", "By Löwdin's projections, Br's p orbital along the axis of Vzz holds 1.69 electrons, and the two across it 1.82 each on average. These counts move charge from anions to cations, so they compare only between sites with like neighbours, and to about 0.03 electron. In our tests an imbalance of under 0.2 electron followed the gradient poorly.", "The remaining notes are on the crystal's structure and ground state.", "The ground state's moments on plutonium are the spins alone, without the orbital moments that spin–orbit coupling brings. The real moments on plutonium, and their order, may be quite different, or they may vanish.", "The magnetic order is undecided, since the lowest states are too close to rank with confidence. The spins lie 7.2 Å or more apart and hardly couple, so they would be paramagnetic at all but the lowest temperatures.", "The gap depends on the order: in r²SCAN+U and on the same k-points, another state, with opposed spins and no net moment, has a gap that is 0.08 eV wider.", "The electrons with a U may settle in several states, and this is the lowest that a search found in this cell."]}, "run_times": {"this_property": ["r²SCAN+U single point with electric field gradients (8 atoms, 200 k-points, spin-polarised): 25 s on 16 vCPUs (Intel Xeon).", "r²SCAN+U single point (8 atoms, 200 k-points, spin-polarised): 17 s on 16 vCPUs (Intel Xeon).", "Together these used 11 vCPU-minutes."]}}